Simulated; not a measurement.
{"material": "amorphous SiO₂/largely crystalline HfO₂ with an oxide layer of 75% Ta and 25% Li", "family": "dipole layers between amorphous silica and largely crystalline hafnia", "design": {"dopant": "Li", "codopant": "Ta", "share": 75}, "added_cations_1e14_per_cm2": {"Li": 1.81, "Ta": 5.44}, "method": "Learned potentials made this structure. NEP89 quenched the two films, and PET-MAD relaxed them, and then, with every mass set to 25 u, melted the middle of the stack at 5000 K, held it at 3200 K for 4.5 ps, cooled it to 1400 K in 9 ps and then to 100 K, and relaxed it. r²SCAN at 500 eV (PAW, Γ point, dipole correction) then relaxed it for up to 12 steps, towards 0.12 eV/Å. Atoms tagged 0 stayed where the potentials put them, and those tagged 2 moved as one body. The undoped stacks' and crystalline oxides' values were calculated beforehand in the DFT code, with the same PAW files. A threshold shift is the vacuum step of a blank, which is the same stack with a layer of HfO₂, less this stack's.", "check_against_measurements": "This method missed its check: for six elements, differences between mean shifts were 0.32 V off, where 0.25 was allowed and predicting no change gives 0.44. That supports a large change's direction, and not its size. The other quantities are unchecked. No measured shift was compared for Li.", "limits": "There is no silicon channel, gate metal or fixed charge, and the layer was put at the interface by hand. The potentials have no explicit long-range electrostatics. PET-MAD's energies favour large dipoles more than r²SCAN's do, so it probably exaggerates differences between layers. The slab's free faces can set its gap. The melt's height is fixed by an assumed volume for each oxide, which the added thickness mostly repeats.", "note": "This is one small glass. Its step scatters from glass to glass by 0.6 to 1.2 V, depending on the layer, so only the mean of many is a prediction. A state's shares are as the DFT code divides it among the atoms, and another division would give other shares.", "zero_of_the_shifts": "The blank only adds HfO₂ to HfO₂, which should shift nothing, yet its vacuum step lies 0.26 ± 0.05 V from that of the stack with no layer, for an unknown cause. So the zero of these shifts is unsure by about that much, and those from the blank were mostly more negative than the measured ones.", "threshold_shift_of_all_cells_V": {"mean": -0.517, "standard_error": 0.08, "cells": 126, "mean_from_the_stack_with_no_layer": -0.257}, "r2SCAN": {"vacuum_step_hafnia_less_silica_eV": -1.866, "slab_gap_eV": 4.002, "highest_filled_state_shares": {"Si": 0.02, "O": 0.96, "Hf": 0.01, "Li": 0.01, "Ta": 0.01}, "lowest_empty_state_shares": {"Si": 0.0, "O": 0.37, "Hf": 0.14, "Li": 0.0, "Ta": 0.49}, "threshold_shift_V": -0.217, "largest_force_left_eV_per_angstrom": 0.13, "dopants": {"Li": {"effective_coordination_number": 3.37, "oxygen_bond_angstrom": 1.983, "share_of_its_oxygens_on_Si": 0.29, "share_of_its_oxygens_on_Hf": 0.43}, "Ta": {"effective_coordination_number": 4.93, "oxygen_bond_angstrom": 1.932, "share_of_its_oxygens_on_Si": 0.28, "share_of_its_oxygens_on_Hf": 0.48}}, "Si_O_Si_bridges": 44, "oxygens_on_one_Si": 8, "O_O_bonds": 0}, "structure_from_the_learned_potentials": {"cell_angstrom": [10.5, 10.5, 29.0], "elements": "Si Si Si O O Si O Si O O O O O Si O Si O Si O O O Si O O Si O O O O O Si Si Si O Si Si O Si O O O O Si O Si O O O O O Si Si O O O Si Si O O O Si O O Si O O O O O O O O Hf O O O Hf O O O O O O O O O O O Hf Hf O O O O Hf O Hf Hf Hf Hf Hf O O O O Hf O Hf O Hf Hf O O O O Hf O O Hf O Hf Hf Hf O O Hf Hf O Hf Hf O O O O Hf O O O O O O O O O O O O Li O O Ta Ta O O Ta O O O Li O Ta O Ta O O Ta O O", "tags": "100000100111101010100010000011111100110000011010001111111110111101101000122212212212222111111221112121211212122211211122211221112212212111221221111111111111111111111111", "positions_angstrom": [[3.309, 6.747, 11.912], [4.351, 6.326, 8.832], [2.448, 8.462, 7.983], [2.838, 4.144, 6.143], [7.627, 9.33, 5.286], [5.653, 1.527, 7.733], [5.144, 0.754, 9.04], [7.677, 0.293, 5.98], [6.146, 0.677, 6.413], [1.17, 4.61, 12.832], [8.079, 0.126, 13.777], [3.817, 6.419, 10.385], [4.11, 8.003, 12.536], [7.079, 5.138, 6.086], [7.664, 9.974, 11.166], [1.261, 4.443, 6.393], [1.146, 3.41, 10.332], [0.442, 7.311, 6.334], [3.863, 10.032, 11.008], [1.574, 8.473, 6.6], [0.241, 3.421, 5.592], [9.214, 2.897, 5.908], [9.548, 6.014, 12.054], [8.537, 1.519, 5.249], [8.112, 7.9, 5.916], [5.745, 7.101, 8.674], [7.882, 7.853, 7.537], [10.353, 6.924, 7.785], [9.305, 4.286, 9.929], [10.132, 10.239, 11.835], [0.135, 7.532, 9.284], [9.167, 10.064, 10.552], [8.562, 5.349, 10.932], [0.539, 6.096, 9.97], [7.291, 6.694, 8.526], [4.309, 4.074, 6.822], [5.739, 10.09, 12.908], [7.137, 0.286, 12.474], [3.362, 9.729, 8.331], [4.557, 2.524, 7.134], [8.149, 4.062, 5.524], [8.451, 0.153, 7.398], [8.473, 1.536, 8.266], [9.571, 8.639, 9.846], [3.729, 0.215, 9.56], [7.405, 5.312, 7.678], [1.479, 8.419, 9.268], [3.285, 7.091, 7.898], [7.002, 2.208, 8.336], [9.685, 7.836, 5.481], [4.257, 9.603, 12.514], [0.52, 6.11, 12.768], [8.003, 6.53, 9.951], [3.641, 5.466, 12.871], [8.561, 3.627, 13.911], [0.395, 0.588, 12.985], [2.126, 2.314, 10.968], [9.171, 0.933, 9.632], [1.513, 1.371, 12.114], [4.376, 4.826, 8.256], [2.72, 4.136, 12.987], [7.306, 4.648, 11.656], [3.25, 3.175, 11.78], [0.364, 4.527, 9.498], [0.984, 4.418, 8.013], [2.695, 1.442, 9.734], [3.465, 10.371, 13.71], [9.368, 2.627, 7.506], [0.938, 10.058, 14.141], [7.318, 6.586, 5.351], [1.026, 5.926, 5.756], [5.529, 4.662, 5.896], [1.404, 9.933, 19.626], [3.864, 6.281, 21.928], [6.351, 1.035, 23.687], [3.864, 9.781, 21.93], [6.495, 2.921, 19.666], [6.393, 6.282, 21.731], [1.146, 6.277, 21.752], [2.397, 8.1, 19.578], [6.35, 4.533, 23.685], [3.552, 1.028, 23.748], [5.524, 0.982, 19.94], [8.791, 8.029, 23.751], [1.106, 4.528, 23.708], [6.351, 8.038, 23.681], [9.12, 2.774, 21.936], [2.508, 10.051, 17.777], [6.351, 9.56, 19.571], [3.328, 8.098, 17.736], [5.244, 7.989, 20.211], [2.484, 4.698, 19.367], [2.771, 3.274, 14.357], [6.393, 9.788, 21.727], [2.403, 6.279, 23.331], [8.103, 10.132, 18.789], [9.148, 4.215, 18.204], [1.127, 6.343, 19.511], [10.238, 1.026, 22.231], [9.41, 1.093, 17.997], [7.644, 9.78, 23.315], [3.977, 0.872, 16.097], [1.148, 9.78, 21.75], [9.508, 8.077, 16.427], [6.338, 7.348, 15.877], [2.402, 2.777, 23.331], [4.316, 6.417, 18.416], [10.235, 4.526, 22.233], [7.396, 7.706, 18.945], [7.644, 6.279, 23.318], [2.402, 9.779, 23.332], [9.12, 9.777, 21.934], [8.592, 5.44, 16.391], [2.744, 2.736, 17.88], [6.395, 2.778, 21.728], [1.42, 2.8, 19.666], [2.912, 8.547, 15.79], [1.657, 6.844, 17.479], [7.643, 2.776, 23.317], [3.551, 8.029, 23.747], [4.982, 4.531, 22.212], [0.058, 6.416, 16.182], [6.138, 6.259, 19.518], [1.148, 2.773, 21.749], [3.866, 2.78, 21.932], [9.217, 8.352, 18.359], [4.03, 0.934, 18.184], [10.395, 8.068, 20.066], [4.981, 8.033, 22.209], [4.983, 1.031, 22.211], [2.689, 1.081, 19.801], [1.107, 8.03, 23.708], [8.79, 4.526, 23.749], [0.581, 4.386, 16.134], [10.236, 8.029, 22.233], [5.989, 5.025, 17.528], [0.081, 1.083, 20.09], [0.058, 9.889, 18.15], [1.107, 1.03, 23.708], [8.793, 1.025, 23.75], [5.115, 4.482, 20.081], [9.121, 6.278, 21.939], [3.55, 4.53, 23.746], [4.988, 9.587, 18.112], [6.855, 1.868, 12.128], [1.703, 7.033, 12.073], [1.383, 1.397, 15.962], [5.249, 0.843, 14.682], [10.095, 1.71, 13.827], [6.071, 4.835, 14.329], [2.495, 10.31, 15.372], [4.032, 4.436, 18.125], [6.661, 2.142, 14.696], [8.253, 2.368, 19.081], [6.933, 3.53, 13.191], [0.018, 4.46, 20.061], [3.363, 4.652, 16.44], [0.277, 6.681, 14.253], [9.379, 9.383, 15.014], [8.706, 2.773, 16.647], [6.748, 5.655, 15.919], [5.157, 2.75, 18.14], [8.541, 1.76, 14.979], [9.921, 6.198, 18.331], [7.632, 4.749, 19.466], [1.958, 3.184, 16.077], [8.939, 0.338, 16.184], [0.19, 2.758, 18.124]]}, "structure_after_r2SCAN": {"cell_angstrom": [10.5, 10.5, 29.0], "elements": "Si Si Si O O Si O Si O O O O O Si O Si O Si O O O Si O O Si O O O O O Si Si Si O Si Si O Si O O O O Si O Si O O O O O Si Si O O O Si Si O O O Si O O Si O O O O O O O O Hf O O O Hf O O O O O O O O O O O Hf Hf O O O O Hf O Hf Hf Hf Hf Hf O O O O Hf O Hf O Hf Hf O O O O Hf O O Hf O Hf Hf Hf O O Hf Hf O Hf Hf O O O O Hf O O O O O O O O O O O O Li O O Ta Ta O O Ta O O O Li O Ta O Ta O O Ta O O", "tags": "100000100111101010100010000011111100110000011010001111111110111101101000122212212212222111111221112121211212122211211122211221112212212111221221111111111111111111111111", "positions_angstrom": [[3.235, 6.68, 11.884], [4.351, 6.326, 8.832], [2.448, 8.462, 7.983], [2.838, 4.144, 6.143], [7.627, 9.33, 5.286], [5.653, 1.527, 7.733], [5.13, 0.771, 9.049], [7.677, 0.293, 5.98], [6.146, 0.677, 6.413], [1.17, 4.468, 12.844], [7.951, -0.024, 13.711], [3.809, 6.396, 10.38], [3.89, 7.986, 12.545], [7.079, 5.138, 6.086], [7.718, 9.947, 11.041], [1.261, 4.443, 6.393], [1.047, 3.377, 10.316], [0.442, 7.311, 6.334], [3.764, 10.053, 10.991], [1.574, 8.473, 6.6], [0.241, 3.421, 5.592], [9.214, 2.897, 5.908], [9.499, 5.818, 12.038], [8.537, 1.519, 5.249], [8.112, 7.9, 5.916], [5.745, 7.101, 8.674], [7.882, 7.853, 7.537], [10.353, 6.924, 7.785], [9.231, 4.243, 9.817], [10.189, 10.143, 11.766], [0.147, 7.503, 9.276], [9.223, 10.046, 10.478], [8.504, 5.263, 10.868], [0.466, 6.054, 9.957], [7.291, 6.694, 8.526], [4.309, 4.074, 6.822], [5.795, 9.716, 12.642], [7.08, 0.128, 12.359], [3.362, 9.729, 8.331], [4.557, 2.524, 7.134], [8.149, 4.062, 5.524], [8.451, 0.153, 7.398], [8.473, 1.536, 8.266], [9.58, 8.622, 9.769], [3.704, 0.233, 9.539], [7.405, 5.312, 7.678], [1.504, 8.37, 9.285], [3.285, 7.091, 7.898], [7.002, 2.208, 8.336], [9.685, 7.836, 5.481], [4.23, 9.544, 12.45], [0.476, 5.945, 12.724], [7.984, 6.518, 9.962], [3.623, 5.411, 12.844], [8.612, 3.383, 13.657], [0.473, 0.467, 12.906], [2.081, 2.303, 10.887], [9.232, 0.944, 9.604], [1.509, 1.369, 12.058], [4.376, 4.826, 8.256], [2.742, 4.055, 12.915], [7.233, 4.531, 11.535], [3.238, 3.168, 11.641], [0.302, 4.499, 9.459], [0.984, 4.418, 8.013], [2.639, 1.44, 9.645], [3.695, 10.457, 13.702], [9.368, 2.627, 7.506], [1.214, 9.954, 13.951], [7.318, 6.586, 5.351], [1.026, 5.926, 5.756], [5.529, 4.662, 5.896], [1.424, 9.877, 19.519], [3.906, 6.204, 21.823], [6.393, 0.958, 23.582], [3.906, 9.704, 21.824], [6.535, 2.858, 19.564], [6.435, 6.205, 21.625], [1.188, 6.2, 21.646], [2.42, 8.043, 19.494], [6.392, 4.456, 23.579], [3.593, 0.95, 23.643], [5.551, 0.921, 19.828], [8.832, 7.952, 23.645], [1.147, 4.451, 23.602], [6.393, 7.961, 23.575], [9.162, 2.697, 21.83], [2.553, 10.002, 17.702], [6.381, 9.491, 19.459], [3.363, 8.058, 17.658], [5.285, 7.922, 20.1], [2.517, 4.649, 19.248], [2.898, 3.127, 14.235], [6.434, 9.711, 21.621], [2.444, 6.201, 23.226], [8.173, 10.033, 18.791], [9.212, 4.096, 18.111], [1.183, 6.276, 19.414], [10.28, 0.949, 22.125], [9.407, 0.976, 17.879], [7.685, 9.702, 23.21], [3.954, 0.972, 16.055], [1.189, 9.702, 21.644], [9.492, 7.932, 16.371], [6.779, 7.363, 15.552], [2.444, 2.7, 23.225], [4.332, 6.371, 18.323], [10.277, 4.449, 22.128], [7.395, 7.636, 18.762], [7.685, 6.202, 23.212], [2.444, 9.702, 23.226], [9.162, 9.7, 21.828], [8.693, 5.254, 16.294], [2.782, 2.691, 17.814], [6.437, 2.7, 21.622], [1.454, 2.736, 19.565], [3.06, 8.515, 15.706], [1.708, 6.806, 17.381], [7.685, 2.698, 23.211], [3.592, 7.951, 23.642], [5.024, 4.454, 22.106], [0.112, 6.331, 16.111], [6.174, 6.198, 19.392], [1.19, 2.696, 21.643], [3.908, 2.703, 21.826], [9.252, 8.256, 18.284], [4.067, 0.901, 18.115], [10.422, 7.985, 19.976], [5.023, 7.955, 22.104], [5.025, 0.954, 22.105], [2.722, 1.022, 19.721], [1.148, 7.953, 23.602], [8.831, 4.448, 23.643], [0.742, 4.3, 16.07], [10.278, 7.952, 22.128], [6.032, 5.097, 17.366], [0.107, 0.992, 19.998], [0.095, 9.799, 18.017], [1.149, 0.953, 23.602], [8.835, 0.948, 23.644], [5.158, 4.419, 19.966], [9.162, 6.201, 21.833], [3.591, 4.453, 23.64], [5.037, 9.551, 17.985], [6.694, 1.704, 12.095], [1.622, 6.874, 12.005], [1.384, 1.298, 15.876], [5.082, 1.113, 14.586], [10.098, 1.436, 13.84], [6.196, 4.768, 14.235], [2.573, 10.264, 15.287], [4.081, 4.388, 17.997], [6.661, 2.106, 14.666], [8.276, 2.287, 18.949], [6.943, 3.399, 13.068], [0.05, 4.365, 19.966], [3.479, 4.545, 16.295], [0.248, 6.55, 14.192], [8.169, 8.974, 15.194], [8.837, 2.614, 16.503], [6.903, 5.619, 15.768], [5.226, 2.725, 18.018], [8.503, 1.56, 14.904], [9.986, 6.092, 18.248], [7.653, 4.665, 19.319], [2.066, 3.054, 15.959], [8.658, 0.14, 16.174], [0.222, 2.634, 18.049]]}, "run_times": ["melt and quench of 2 cells with the learned potential PET-MAD, 64 runs (168 atoms): 2,199 to 11,601 s each on 4 vCPUs (AMD EPYC, Intel Xeon).", "r²SCAN relaxation, 127 runs (168 atoms): 124 to 690 s each on 16 vCPUs (AMD EPYC, Intel Xeon).", "HSE06 single point, 4 runs (168 atoms): 436 to 1,161 s each on 16 vCPUs (AMD EPYC, Intel Xeon)."]}